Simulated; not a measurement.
{"formula": "TlAg3ZrTe4", "space_group": "P-43m", "property": "spin–orbit splittings at the band edges", "method": {"name": "r²SCAN with spin–orbit coupling", "program": "dft", "known_error": "In our tests on 11 semiconductors with no atom heavier than tellurium, r²SCAN's split-off energies were typically 5% under the measured ones (in Carrier and Wei, arXiv:cond-mat/0403409), while its gaps are usually too narrow, and its spin splittings have had only one test against measurement (Sakano et al., arXiv:1205.3005)."}, "notes": ["The bands, and so the gap, were made self-consistent with spin–orbit coupling, with no atom moved.", "Coordinates of k are in the reciprocal axes of the conventional cell.", "The remaining notes are on the crystal's structure and ground state.", "r²SCAN+rVV10 puts Cu's and Ag's filled d levels too high, so such a compound's gap is typically 0.6 to 1.1 eV too narrow, and can close.", "With spin–orbit coupling a gap in r²SCAN+rVV10 is usually too narrow, so it needn't be nearer the real one than the gap without."], "structure": {"cell": {"a": 6.767}, "sites": [["Tl", "1a", 0, 0, 0], ["Ag", "3c", 0, 0.5, 0.5], ["Zr", "1b", 0.5, 0.5, 0.5], ["Te", "4e", 0.2673, 0.2673, 0.2673]], "relaxed_in": "r²SCAN+rVV10", "starting_structure": "a calculated one from the Open Quantum Materials Database"}, "values": {"r²SCAN_gap_without_the_coupling_eV": 1.78, "r²SCAN_gap_with_the_coupling_eV": 1.6, "valence_top_at": "near k = (0.49, 0.49, 0.49)", "conduction_bottom_at": "near k = (0.5, 0.08, 0)", "valence_split_off_energy_eV": 0.24, "valence_spin_splitting_meV": 4, "conduction_spin_splitting_meV": 86, "conduction_spin_splitting_coefficient_α_eV_Å": 0.56}, "ground_state": {"method": "r²SCAN+rVV10", "program": "dft", "energy_above_hull_meV_per_atom": 115, "magnetic_order": "none"}, "notes_on_the_results": {"notes": ["Without the coupling, the valence edge at R is a threefold level. With it, the edge there is fourfold, counting spins, and a twofold level lies 241 meV lower, which is the split-off energy.", "Without the coupling, the conduction edge isn't a threefold level that lies clear of the other bands, so it gets no split-off energy.", "Spins at the valence edge: the band's two branches lie 3.6 meV apart. The edge lies 0.017 Å⁻¹ from R, where time reversal makes them meet, and 1.6 meV higher than the band there. At R the level is fourfold, or nearly, so no one linear coefficient describes it. In the directions that were tried, a step of 0.004 Å⁻¹ parts the two levels nearest the gap as an α of up to 0.08 eV Å would, which doesn't count.", "Spins at the conduction edge: the band's two branches lie 86 meV apart. The edge lies 0.077 Å⁻¹ from X, where time reversal makes them meet, and 19 meV lower than the band there. Near X they part by 2αk, with a linear coefficient α of 0.56 eV Å across [1 0 0] and next to nothing along it. The spins turn the opposite way to k as k goes round the point, in Dresselhaus's pattern. Their component along any one axis makes up at most 50% of their squared length, with each direction of k weighted by its splitting squared. The points that are equivalent to it, or nearly, have other axes, and over them all the share is 33%. Rashba's pattern makes up 0% of the spins' squared length, with the same weights."]}, "run_times": {"this_property": ["r²SCAN single point, 2 runs (9 atoms): 4 s (32 k-points) and 13 s (128 k-points) on 4 vCPUs (Intel Xeon).", "r²SCAN single point with band energies, 3 runs (9 atoms, 32 k-points): from 7 s (bands at 6 k-points) to 12 s (bands at 19 k-points) on 4 vCPUs (Intel Xeon), summing to 29 s.", "r²SCAN+SOC single point with band energies (9 atoms, 32 k-points, with a search for the band edges over many further k-points): 44 s on 16 vCPUs (Intel Xeon).", "Together these used 15 vCPU-minutes."]}}